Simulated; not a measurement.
{"formula": "BiAs3", "space_group": "R-3m", "property": "electric field gradients and quadrupole couplings", "method": {"name": "r²SCAN+rVV10", "program": "dft", "known_error": "In our tests on 74 crystals, 83 quadrupole couplings of various elements lay typically 10% from the measured ones, and within 25% four times in five, though small ones can be far off."}, "notes": ["The gradients are for atoms at rest. Vzz is the tensor's principal value of largest size. A coupling is the size of eQVzz/h, for the isotope's tabulated quadrupole moment Q (Stone, IAEA, INDC(NDS)-0833, 2021, and for Bi arXiv:2503.19488). The gradients are calculated with harder PAW data than usual, which can change the gradients at elements other than Bi by about a tenth.", "Spin–orbit coupling is left out, which can move the gradients at and beside Bi. In our tests it moved some heavy elements' by next to nothing, and Bi's in Bi₂Se₃ by over half."], "caution": "Some of these results are doubtful; see the notes after them.", "values": {"sites": {"Bi": {"Vzz_1e21_V_per_m2": -2.01, "asymmetry": 0.0, "Vzz_axis": "along c", "isotope": "209Bi", "quadrupole_coupling_size_MHz": 20.5, "highest_NQR_line_MHz": 3.41}, "As": {"Vzz_1e21_V_per_m2": -7.7, "asymmetry": 0.94, "isotope": "75As", "quadrupole_coupling_size_MHz": 57.9, "highest_NQR_line_MHz": 32.9}}}, "structure": {"cell": {"a": 7.939, "c": 11.532}, "sites": [["Bi", "6c", 0, 0, 0.2398], ["As", "18h", 0.1573, 0.8427, 0.5535]], "relaxed_in": "r²SCAN+rVV10", "starting_structure": "a calculated one, made by putting other elements into a structure from the Materials Project or the Crystallography Open Database and relaxing it with the learned potential PET-OMat"}, "ground_state": {"method": "r²SCAN+rVV10", "program": "dft", "energy_above_hull_meV_per_atom": 28, "magnetic_order": "none"}, "notes_on_the_results": {"notes": ["At Bi, a coarser mesh of k-points changes the gradient by 6%.", "By Löwdin's projections, Bi's p orbital along the axis of Vzz holds 0.94 electrons, and the two across it 0.90 each on average. These counts move charge from anions to cations, so they compare only between sites with like neighbours, and to about 0.03 electron. In our tests an imbalance of under 0.2 electron followed the gradient poorly.", "At As, a coarser mesh of k-points may change the gradient by up to a quarter, or by 0.04 × 10²¹ V/m² where it is small.", "Where the asymmetry is near 1, Vzz's sign and axis say little."]}, "run_times": {"this_property": ["r²SCAN+rVV10 single point with electric field gradients, 2 runs (8 atoms, 800 eV cutoff): 25 s (896 k-points) and 41 s (2,592 k-points) on 16 vCPUs (AMD EPYC).", "r²SCAN+rVV10 single point (8 atoms, 500 k-points): 25 s on 4 vCPUs (AMD EPYC).", "Together these used 19 vCPU-minutes."]}}